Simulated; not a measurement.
{"formula": "Sr2Hf3O8", "space_group": "C2/m", "property": "point defect", "of": {"defect": "Hf vacancy", "site": ["Hf", "4h", 0, 0.2629, 0.5]}, "method": {"name": "r²SCAN supercell at one k-point, searched from several starting structures in PBEsol, corrected for its size, and set against HSE06's band edges", "program": "VASP 6.6.1, with our DFT code for the band edges and the permittivity, our DFT code for the search for higher spins, and pydefect 0.10.1 for the correction"}, "notes": ["At a charge of −2 or above, the vacancy's holes can bond the anions around it in many ways. So further starting structures brought those anions together, or moved one towards the empty site. The most promising new structures, if any, were also relaxed in r²SCAN, and count where it finds them clearly lower. A still lower one isn't ruled out.", "The remaining notes are on the crystal's structure and ground state.", "The gap in r²SCAN is typically 20 to 30% too narrow, by our tests."], "caution": "Some of these results are doubtful; see the notes after them.", "structure": {"cell": {"a": 11.859, "b": 6.515, "c": 5.451, "beta": 110.71}, "sites": [["Sr", "4i", 0.2798, 0, 0.8409], ["Hf", "2a", 0, 0, 0], ["Hf", "4h", 0, 0.2629, 0.5], ["O", "4i", 0.0961, 0, 0.4071], ["O", "4i", 0.3969, 0, 0.5445], ["O", "8j", 0.1027, 0.2169, 0.8912]], "relaxed_in": "r²SCAN", "starting_structure": "a calculated one from the Alexandria database"}, "values": {"host_band_gap_eV": 5.95, "stable_charges": null, "transition_levels": [{"charges": "+4/+3", "above_valence_band_eV": null, "below_conduction_band_eV": null}, {"charges": "+3/+2", "above_valence_band_eV": 0.61, "below_conduction_band_eV": 5.34}, {"charges": "+2/+1", "above_valence_band_eV": 1.18, "below_conduction_band_eV": 4.77}, {"charges": "+1/0", "above_valence_band_eV": 1.31, "below_conduction_band_eV": 4.64}, {"charges": "0/-1", "above_valence_band_eV": 1.51, "below_conduction_band_eV": 4.44}, {"charges": "-1/-2", "above_valence_band_eV": 2.12, "below_conduction_band_eV": 3.84}, {"charges": "-2/-4", "above_valence_band_eV": 2.39, "below_conduction_band_eV": 3.56}], "formation_energy_with_fermi_level_at_valence_band_top_eV": {"+4": null, "+3": 3.19, "+2": 3.8, "+1": 4.98, "0": 6.29, "-1": 7.79, "-2": 9.91, "-3": 12.37, "-4": 14.69}, "formation_energy_with_fermi_level_in_mid_gap_eV": 2.79, "growth_for_these_energies": {"favours_the_defect": "most", "chemical_potentials_from_elements_at_0_K_eV": {"Hf": -9.21}, "in_equilibrium_with": ["the phases into which the crystal would decompose, in its place", "O₂ gas at 1000 K and 1 bar", "solid HfO₂ from the Materials Project"]}, "opposite_growth": {"chemical_potentials_from_elements_at_0_K_eV": {"Hf": -0.06}, "in_equilibrium_with": ["the phases into which the crystal would decompose, in its place", "solid HfO₂ from the Materials Project", "solid Hf₆O (structure by analogy)"], "adds_to_formation_energy_eV": 9.14}, "unpaired_electrons": {"+4": 2, "+3": 1, "+2": 0, "+1": 1, "0": 2, "-1": 1, "-2": 0, "-4": 0}, "capture_of_a_carrier": {"charge_before": -2, "captures": "electron", "zero_phonon_line_eV": 3.49, "relaxation_energy_eV": 3.57, "mean_phonon_energy_meV": 53, "huang_rhys_factor": 67.0, "classical_barrier_to_nonradiative_capture_eV": 0.0, "emission_peak_if_radiative_eV": null, "emission_width_at_300_K_eV": null}}, "ground_state": {"method": "r²SCAN", "program": "our DFT code", "energy_above_hull_meV_per_atom": 69, "magnetic_order": "none"}, "notes_on_the_results": {"notes": ["Charges from +4 to −4 were calculated, in a supercell of 65 atoms whose images lie 9.9 Å apart. There, at one mean-value k-point, away from Γ, VASP relaxed 83 defect structures with PBEsol, and then, with r²SCAN, the best at each charge that the defect held. A relaxation stops, often at its first step in the second functional, once it is predicted to gain under 4 meV more in the first or 8 meV in the second, and that gain is counted. One that runs out of steps may have up to 50 meV left. The size correction (after Kumagai and Oba) uses a static permittivity of 9.4 to 17.6 by axis. Of two sites it is on the one that is lowest at a charge of −4, by 0.84 eV in PBEsol. Its other charges were started only there, and on another site its levels may differ.", "Aligned by the mean electrostatic potential, HSE06's valence-band top lies 0.73 eV below r²SCAN's, and its conduction-band bottom 0.37 eV above r²SCAN's, whose gap is 4.86 eV with the supercell's settings. These values leave out spin–orbit coupling, which hardly changes the ground state's gap. Unless it is said below, a deep level stays put while those edges move, so its depth changes by that edge's shift.", "The level (−2/−4) takes more than one electron at once, but there the charge −3 lies 0.07 eV higher, so near that a negative U isn't shown.", "At a charge of −4, its 6 nearest O (at first 2.04 to 2.21 Å away) move by 0.3 to 0.5 Å outwards. At a charge of −2, its 6 nearest O (at first 2.04 to 2.21 Å away) move by up to 0.7 Å outwards and 0.3 Å inwards, and two O have formed a bond of 1.51 Å. At a charge of −1, with one unpaired electron and 92% of the atoms' spin on two O, its 6 nearest O (at first 2.04 to 2.21 Å away) move by up to 0.6 Å outwards and 0.4 Å inwards, and two O have formed a bond of 1.36 Å. At a charge of 0, with two unpaired electrons and 86% of the atoms' spin on three O, one O atom nearby moves 1.9 Å, and then has 1 O at 1.33 Å. At a charge of +1, with one unpaired electron and 65% of the atoms' spin on one O, one O atom nearby moves 1.6 Å towards the site, and then has 2 O at 1.40 to 1.46 Å.", "These energies put the crystal 69 meV per atom above its competing phases of other formulas, so it is taken as level with them, which narrows the chemical potentials' range or fixes them.", "Where a closed shell's last filled and first empty orbitals lay close in energy and were at least partly localised, our DFT code relaxed it in r²SCAN both without spin and as a triplet. For the charge of +4, where they lay 0.41 eV apart, the triplet was then relaxed in VASP too, and there it lies 0.41 eV lower than the closed shell, and so takes its place. No state with opposed spins and no net moment was sought.", "At a charge of −2 the defect can capture an electron from the conduction-band bottom, which frees 3.49 eV. The atoms then move, by 9.5 amu^½ Å in mass-weighted distance, and give 3.57 eV to phonons, which is more than that, so it gives off no light. Of that relaxation, 0.20 eV is the correction for the cell's size, mostly for the ions' polarisation beyond it. The motion and its forces are only those within the cell. By the forces that set off that motion, the phonons' mean energy is 53 meV, and so the Huang–Rhys factor is 67. The two states' parabolas cross 0.00 eV up, which is the classical barrier to capture without light. Any error in HSE06's gap passes into these energies. This capture is at the level (−2/−3), 2.46 eV above the valence-band top and 3.49 eV below the conduction-band bottom. That isn't among the levels above, since the state at a charge of −3 seems to miss being stable by 0.07 eV (which isn't settled) where it comes nearest. In that state, with one unpaired electron and 85% of the atoms' spin on two O, its 6 nearest O (at first 2.04 to 2.21 Å away) move about 0.35 Å outwards. Stiff modes rule the phonons' mean energy, so the Huang–Rhys factor is a lower bound. The electron is taken from its band's edge, though by this method it first traps itself in this crystal, by 0.34 eV, which would lower the zero-phonon line by as much. In our tests in GaN, this method's emission peaks were 0.15 to 0.9 eV too low.", "This method gives each carrier all of its band edge's move from r²SCAN to HSE06, or none of it, though a carrier may really take a part. Carriers that several atoms near the defect share are given none, which may leave the calculated state too low at a charge of +4, +2, +1, 0 and −3. So the energy at a charge of +4 turns on that, and isn't settled. That leaves the list of stable charges and the level (+4/+3) unsettled.", "These numbers aren't settled, and are only for information. The charges that came out stable are +4, +3, +2, +1, 0, −1, −2 and −4. With the Fermi level at the valence-band top, the formation energy came out at 2.81 eV at a charge of +4. Counted from the valence-band top, the runs put the level (+4/+3) at 0.38 eV.", "O₂ is taken as no richer than at 1000 K and 1 bar, and all else is at 0 K. With the Fermi level less than 2.28 eV below the conduction-band bottom its energy is below zero, so it would form until it had pushed the Fermi level back. No growth is in equilibrium with so unstable a crystal. Its own atoms' chemical potentials are on average 0.07 eV higher than those that are used, and one element's may be many times that, which would shift the formation energies, but not the levels.", "The size correction reaches 2.9 eV, so the energy at a charge of +4, −3 and −4 is less sure. The level (+3/+2) lies inside r²SCAN's own valence band, and would leave the gap if it moved with that edge to HSE06's. By this method, the last hole at a charge of +4 and +3 is bound hardly more deeply, if at all, than one that traps itself in the perfect crystal, which gains 0.79 eV with its self-interaction avoided. So it may belong or pass to the host, and those charges may not be stable. The charges +1 and 0 are stable by 0.10 eV at most, which is within this method's error, so they may not all be stable. Its structure at a charge of +4, +3 and +2 isn't described here, and may differ by bonds that are broken or made. Each charge's spin was chosen at a k-point that splits degenerate levels, and in PBEsol unless another came close there or a triplet was run as above, so a higher one may be the true one. Only the nearest neighbours are listed, so longer bonds may be left out. HSE06 often makes so wide a gap too narrow, by a few tenths of an eV or, in the widest, by over 2 eV, so levels may lie further from one edge or both than is given, and one just inside the true gap may be missed. The edges' error also passes into the formation energies of charged states, and of those with a shallow or localised carrier."], "on_the_method": {"known_error": "This sort of defect wasn't checked systematically, but donors' levels deeper than 0.1 eV were 0.4 eV from measured ones on average, and anion vacancies' 0.6 eV; formation energies were 0.5 eV off for Schottky and Frenkel pairs, nearly all in halides, and a like calculation of neutral oxygen vacancies was 0.8 eV off."}}, "run_times": {"this_property": ["Our DFT code, r²SCAN single point (13 atoms, 48 k-points): 8 s on 4 vCPUs (Intel Xeon 6975P-C).", "Our DFT code, HSE06 single point with band energies (13 atoms, 30 k-points, bands at 5 k-points): 40 s on 16 vCPUs (AMD EPYC).", "Our DFT code, r²SCAN single point with band energies (13 atoms, 135 k-points, bands at 4 k-points): 20 s on 4 vCPUs (Intel Xeon 6975P-C).", "Our DFT code, r²SCAN DFPT Γ-point phonons, permittivity and Born charges with their ground state (13 atoms, 48 k-points, further k-points of its own for the field's response): 5 s on one H100 GPU.", "pydefect, finite-size charge corrections, 84 runs: 1 to 4 s each on 4 vCPUs, summing to 3.4 min.", "Our DFT code, r²SCAN relaxation of a supercell's atoms, to compare its spins, 2 runs (64 atoms, 1 k-point): 1.9 min (4 steps) and 6.0 min (spin-polarised, 6 steps) on 4 vCPUs (Intel Xeon).", "Its runs, timed or not, include those on the perfect crystal, and any on an element, but not those behind its hull of competing phases."]}}